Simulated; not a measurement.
{"formula": "CrTiSe4", "space_group": "P2/m", "property": "magnetocrystalline anisotropy and orbital moments", "method": {"name": "r²SCAN with spin–orbit coupling, in the projected form, by second variation, summed by tetrahedra", "program": "dft", "known_error": "On 20 ferromagnetic metals in our tests, given their measured structures and orders, it had the measured easy direction for 16 and the anisotropy constant within a factor of two for 10, but another order can reverse its sign. r²SCAN has no unique form for spins that can tilt. On 60 random magnets with small cells, in the DFT code but with smearing, older PAW data and coarser k-meshes, the spin–orbit part in its multicollinear form, which we trust less, differed from the projected form's by a median of 21%, and had the other sign for 6. In the projected form, second variation came within 10% of self-consistent runs for 56 of the 58 of those that had both."}, "notes": ["The anisotropy is for 0 K, and includes the dipolar energy. We haven't tested the orbital moments against measurements.", "An element's sites are numbered as they come in the structure.", "The remaining notes are on the crystal's structure and ground state.", "Without a U, r²SCAN+rVV10 can turn an insulating sulfide or selenide with moments into a metal, as r²SCAN did GaV₄S₈ in our tests, though most such metals had no gap in HSE06 either.", "r²SCAN+rVV10 can give a metal moments that are too large, or that the real one lacks, and can choose the wrong order."], "caution": "Some of these results are doubtful; see the notes after them.", "structure": {"cell": {"a": 5.997, "b": 3.54, "c": 5.967, "beta": 90.39}, "sites": [["Cr", "1a", 0, 0, 0], ["Ti", "1e", 0.5, 0.5, 0], ["Se", "2m", 0.3309, 0, 0.7446], ["Se", "2n", 0.1615, 0.5, 0.2491]], "relaxed_in": "r²SCAN+rVV10", "starting_structure": "a calculated one, made by putting other elements into a structure from the Materials Project or the Crystallography Open Database and relaxing it with the learned potential PET-OMat"}, "values": {"anisotropy_constant_MJ_per_m3": 0.0083, "anisotropy_energy_meV_per_magnetic_atom": 0.0066, "easy_axis": "[302]", "hard_axis": "[−0.65 0 1]", "direction_is_clear_of_the_k_point_error": false, "spin_magnetisation_T": 0.22, "orbital_moments_μB": {"spins along [302]": {"Cr": 0.0, "Ti": 0.001, "Se1": 0.003, "Se2": 0.009}, "spins along b": {"Cr": -0.004, "Ti": 0.003, "Se1": 0.004, "Se2": 0.01}}}, "ground_state": {"method": "r²SCAN+rVV10", "program": "dft", "energy_above_hull_meV_per_atom": 25, "magnetic_order": "ferromagnetic"}, "notes_on_the_results": {"notes": ["Spin–orbit coupling is added to the collinear state by second variation. In r²SCAN the spin moments within atomic spheres are Cr 2.64, Ti 0.06, Se1 −0.09, Se2 −0.12 μB.", "The easiest direction comes out as [302]. Spins along b cost 0.007 meV per magnetic atom more, and along [−0.65 0 1], the hardest, 0.186. The barrier between the first two is K = 0.008 MJ/m³, to within about 0.057 from the k-points and how they are summed. K is too near its error, so which direction is easier isn't settled.", "In meV per magnetic atom, the energy along b less that along [302] is made of +0.0338 from spin–orbit coupling in second variation with smearing, −0.0040 from removing the smearing and −0.0232 from the dipolar fields between the atoms (without a sample's shape). Half the change in each element's spin–orbit energy is Cr −0.0183, Ti −0.0059, Se +0.0701. That splits what two elements cause together equally between them, and would add up to the first part if second order were exact. Here the shares add up to +0.0459, which is far from it, so they are at best a rough guide to which element causes the anisotropy.", "Orbital moments are means over a site's atoms, projected on orthogonalised (Löwdin) atomic orbitals, in second variation, and positive where parallel to the atom's spin.", "The anisotropy field 2|K|/M would be 0.095 T and the hardness 0.46, but no field, magnetic hardness or energy product is given as a value, since K's sign isn't settled.", "The dipolar part is summed over the spin density of the run without spin–orbit coupling. It leaves out each atom's field on itself, taking an atom to be all the points that lie nearest to it.", "In its projected form, r²SCAN sees the spin density only along the direction that is being tested, so a tilt of the spins away from that direction has no exchange field.", "The finest k-mesh has 9,720 points. The directions' energies are summed on it by tetrahedra, which have no smearing but converge more slowly with the k-mesh. The density, the spin and orbital moments and the elements' shares have a Gaussian smearing of 0.1 eV. The PAW data and the cutoff, of 528 eV, are the defaults of the DFT code."]}, "run_times": {"this_property": ["r²SCAN single point (6 atoms, 360 k-points, spin-polarised): 19 s on 4 vCPUs (Intel Xeon).", "NumPy and SciPy, dipolar sum over the spin density: 2 s on 4 vCPUs (Intel Xeon).", "r²SCAN single point with force-theorem magnetic anisotropy, continued from the converged state, 2 runs (6 atoms, 360 k-points, spin-polarised): 3.0 min (2,880-point k-mesh for the non-self-consistent bands) and 6.9 min (9,720-point k-mesh for the non-self-consistent bands) on 4 vCPUs (Intel Xeon).", "Together these used 41 vCPU-minutes."]}}